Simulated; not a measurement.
{"fragment": "SiH4", "formula": "SiH4", "covered_by": "F*, 16 in the cell, or 10.1 a nm²", "face": "PtSi(011)", "about": "Part of a network of reactions for the thermal atomic layer deposition of PtSi on itself. The slab was cut from the crystal at rev-vdW-DF2's lattice (a = 5.657, b = 3.626, c = 5.967 Å), and is 8.2 Å thick, with its lowest 50% of atoms held and Si outermost. In rev-vdW-DF2 it had the lowest surface energy of 37 endings of 9 low-index faces that aren't polar, each in its smallest cell, at chemical potentials midway between those of the film's equilibria with its two neighbouring solids. In rev-vdW-DF2's tests of this slab with Cl, CO and an adatom, a finer k-mesh than the energies' moved an energy of adsorption by up to 0.02 eV (1.4%), and more held layers by 0.11 eV (9.7%), where the percentages are of those energies' mean size.", "method": "Plane-wave PAW DFT in our DFT code. rev-vdW-DF2 made the structures and vibrations, from starts that learned potentials proposed, and r²SCAN+rVV10, optB88-vdW and RPBE are single points on those structures. optB88-vdW is close kin to rev-vdW-DF2, so their agreement shows little. RPBE has no dispersion, so it binds large fragments too weakly, to the slab and to each other. A star marks what is adsorbed. Energies are electronic, with no zero-point energy unless they say so. PET-MAD ran with D3 dispersion. The slab is Pt48Si48, with its lowest 48 atoms held, in a cell of 1.58 nm² by 27.5 Å, with a dipole correction. Its k-mesh is 2×2 shifted for structures and 2×2 shifted for energies, which are extrapolated from a Gaussian smearing of 0.2 eV. Each energy had a search for lower electronic states. rev-vdW-DF2's also tested for a magnet, and the other methods have spin only where it found one. In a bond or a structure the slab's atoms are marked (s) and the layer's (l), and z is from the slab's highest atom under the layer alone. Atoms count as bonded within 1.22 times the sum of their covalent radii plus 0.1 Å, and hollows of different stacking aren't told apart. Wavenumbers are with the slab held still, so by the reduced mass the stretch of a bond to one of its atoms is too low, by up to about half where that atom is much the lighter. The layer is held still too, so the stretch of a heavy atom's bond to one of its light atoms can be several times too low. The layer's copies are spectators, and whatever the equation names is added to them. Every structure has that same count, which stay whole on the slab but are arranged anew, and its energy is taken against the layer alone, as its own search arranged it, which needn't be the lowest way. What is added can squeeze the spectators into the rest of a small cell, which can cost more than on a wide face at this coverage. Only a metal atom that is added, bare or in a complex, may bond to spectators, and not if one of its ligands is their like. Any other bond to one counts as another species, and so as another step. Whether such a layer would form, or last at a process's temperature, isn't tested here.", "the_layer_alone_in_rev-vdW-DF2": {"copies_by_their_bonds": {"F to 1 Si": 16}, "it_rebuilds_the_face": "It moves atoms of the slab by up to about 1.5 Å."}, "known_errors": ["Against 9 binding energies of H, O and small molecules on Ru, Rh and Ir, derived from measurements, the mean absolute error was 0.33 eV (29% of the mean size) in rev-vdW-DF2, 0.49 (43%) in r²SCAN+rVV10, 0.33 (29%) in optB88-vdW and 0.29 (25%) in RPBE. In rev-vdW-DF2, all of them were too strong. RPBE's error is mostly that of NH₃ and two alkanes, which it binds too weakly or not at all. In rev-vdW-DF2, 7 differences between them of over 0.2 eV (0.61 on average) were 25% off, and 100% had the right sign. So rev-vdW-DF2 missed our pass mark (0.2 eV and 25%, with differences under 50% off and 85% right in sign). Trends between faces are barely tested. No measured case had a halogen, a precursor or a large ligand, or was on Mo or a compound.", "That check is of clean faces. Among spectators only two values were checked, water's binding among O on Ru and CO's barrier to burning among O on Rh (with 0.44 of a layer, against the measured 0.5), and the mean absolute error was 0.18 eV (20% of the mean size) in rev-vdW-DF2, 0.33 (37%) in r²SCAN+rVV10, 0.18 (21%) in optB88-vdW and 0.27 (30%) in RPBE. These are too few for a pass.", "A lower arrangement may exist. A fragment that is no step's reactant has seldom had such a start.", "Of 161 random states and tops on covered faces, a search twice as long from another seed found one lower by over 0.1 eV for 29 (18%), by 1.12 eV at most, and only a higher one for 25. It found one for 1 of the 2 that had none.", "In 14 random cases with no spin in the narrower cells, VASP's r²SCAN+rVV10 gave the saddles' heights over their two ends within 0.008 eV of this program's on average (1.0% of their mean size), and 0.04 eV at worst."], "search": "The learned potential PET-MAD relaxed 112 starts, and then 96 changes to the lowest. The starts brought the free molecule down onto the layer or into a hole in it, or took its poses from the clean face, so a lower form may lie behind a barrier. Some were set aside, as one of the slab's atoms left its site (24 starts); a spectator rose out of contact with the slab (7 starts). Another learned potential relaxed the lowest again. DFT relaxed 6 of the proposed structures.", "reaction": "SiH4(g) → SiH4*", "its_energy_eV": {"covered": {"rev-vdW-DF2": -0.14, "r²SCAN+rVV10": -0.15, "optB88-vdW": -0.21, "RPBE": 0.04, "range": "0.25 eV, 185% of their mean size (0.07 eV without RPBE)", "signs": "differ, but only by RPBE's"}, "clean": {"rev-vdW-DF2": -0.22, "r²SCAN+rVV10": -0.24, "optB88-vdW": -0.28, "RPBE": 0.13}}, "rise_from_the_clean_face_eV": {"rev-vdW-DF2": 0.08, "r²SCAN+rVV10": 0.09, "optB88-vdW": 0.07, "RPBE": -0.08, "range": "0.17 eV, of values near zero (0.02 eV without RPBE)", "signs": "differ, but only by RPBE's"}, "in_rev-vdW-DF2": {"bonded": "it lies clear of the slab", "bonded_on_the_clean_face": "no bond to the slab", "bonds_to_the_slab_Å": "none, and the nearest contact is 4.14 Å", "own_bonds_Å": {"Si1–H2": 1.49, "Si1–H3": 1.49, "Si1–H4": 1.49, "Si1–H5": 1.49}, "bader_charge_e": 0.02, "bader_charges_e": {"Si1": 2.63, "H2": -0.65, "H3": -0.66, "H4": -0.66, "H5": -0.65}, "work_function_eV": {"the_layer_alone": 6.56, "with_it": 6.58}, "wavenumbers_cm-1": "27 39 58 81 91 104 883 886 889 948 951 2173 2180 2186 2191", "to_the_nearest_spectators_Å": ["H2–F(l) 2.82", "H5–F(l) 2.84", "H5–F(l) 2.91"], "structure_Å": "Si1 0.00 0.00 3.81; H2 1.08 -0.78 3.16; H3 0.55 0.70 5.00; H4 -1.09 -0.92 4.24; H5 -0.54 1.00 2.86; F(l) 1.84 -1.92 0.68; F(l) -2.16 0.80 0.53; F(l) 0.00 2.51 0.44"}, "doubts": ["Some of these results are doubtful; see the notes after them."], "notes_on_the_results": {"doubts": ["SiH4*, with the layer, moves an atom of the slab by about 1.94 Å, so it doesn't simply lie on the face as that was cut.", "In rev-vdW-DF2 3 of 6 starts of SiH4* didn't stay as they were. The lowest of those moved an atom of the surface by 2.1 Å, 0.26 eV above the given state.", "On PET-MAD 14 of 112 starts of SiH4* broke up, so it may split where it reaches the slab, as most of those starts put it in a ready hole in the layer. Its state is only the lowest that stayed whole."]}, "run_times": ["a search for a fragment's layers with the learned potential PET-MAD (120 atoms): 4,439 s on 16 vCPUs (AMD EPYC).", "anneals by molecular dynamics, and relaxations with a learned potential, and not DFT (112 atoms): 102 s on one shared H100.", "relaxations with a learned potential, and not DFT, 2 runs (112 to 117 atoms): 1 to 2 s each on one shared H100.", "rev-vdW-DF2 relaxation of a slab in our DFT code, 11 runs (112 to 117 atoms): 104 to 856 s each on 16 vCPUs (AMD EPYC, Intel Xeon).", "rev-vdW-DF2 single point on a slab in our DFT code, with a search for lower electronic states, 6 runs (112 to 117 atoms): 81 to 1,018 s each on 16 vCPUs (AMD EPYC, Intel Xeon).", "a search for a fragment's poses with the learned potential PET-MAD (101 atoms): 230 s on 16 vCPUs (Intel Xeon).", "a search for a fragment's poses among spectators with the learned potential PET-MAD (117 atoms): 1,254 s on 16 vCPUs (AMD EPYC).", "r²SCAN+rVV10 single point on a slab in our DFT code, with a search for lower electronic states, 3 runs (112 to 117 atoms): 159 to 195 s each on 16 vCPUs (AMD EPYC).", "optB88-vdW single point on a slab in our DFT code, with a search for lower electronic states, 3 runs (112 to 117 atoms): 41 to 75 s each on 16 vCPUs (AMD EPYC).", "RPBE single point on a slab in our DFT code, with a search for lower electronic states, 3 runs (112 to 117 atoms): 31 to 95 s each on 16 vCPUs (AMD EPYC, Intel Xeon).", "rev-vdW-DF2 force constants of an adsorbate by finite differences in our DFT code (117 atoms): 665 s on 16 vCPUs (AMD EPYC)."]}